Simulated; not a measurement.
{"formula": "CaTe2O5", "space_group": "P2_1/c", "property": "point defect", "of": {"defect": "Sb on Te's site", "site": ["Te", "4e", 0.3492, 0.143, 0.4901]}, "method": {"name": "HSE06 supercell at one k-point, with the atoms held where r²SCAN left them after a search in PBEsol, and corrected for its size", "program": "VASP 6.6.1, with our DFT code for the band gap and the permittivities, and pydefect 0.10.1 for the correction", "known_error": "Twenty donors' levels were 0.13 eV from measured ones on average, but the eight deeper than 0.1 eV were 0.3 off and the worst 1.2; it binds localised holes less deeply than our study in r²SCAN, by up to 2 eV in the widest gaps."}, "notes": ["Charges from +1 to −1 were calculated, in a supercell of 64 atoms whose images lie 11.1 Å apart. There, at one mean-value k-point, away from Γ, VASP relaxed nine defect structures with PBEsol, and then, with r²SCAN, the best at each charge that the defect held. A relaxation stops, often at its first step in the second functional, once it is predicted to gain under 4 meV more in the first or 8 meV in the second, and that gain is counted. One that runs out of steps may have up to 50 meV left. The size correction (after Kumagai and Oba) uses a static permittivity of 8.5 to 19.4 by axis. Of two sites it is on the one that is lowest at a charge of −1, by 0.36 eV in PBEsol. Its other charges were started only there, and on another site its levels may differ.", "VASP then ran HSE06 on four of the defect's structures and on the perfect cell, with the atoms held. Those are the states that were stable in r²SCAN or might become so, and the hybrid hasn't tested any other charge. The valence-band top is the perfect cell's highest level, moved by r²SCAN's step from its k-point to the true top, and the gap of 4.7 eV is HSE06's by our DFT code. These values leave out spin–orbit coupling, which hardly changes the ground state's gap.", "Only the nearest neighbours are listed, so longer bonds may be left out.", "The remaining notes are on the crystal's structure and ground state.", "The gap in r²SCAN is typically 20 to 30% too narrow, by our tests."], "caution": "Some of these results are doubtful; see the notes after them.", "structure": {"cell": {"a": 9.469, "b": 5.735, "c": 11.093, "beta": 114.76}, "sites": [["Ca", "4e", 0.0221, 0.2012, 0.1396], ["Te", "4e", 0.2612, 0.6809, 0.2215], ["Te", "4e", 0.3492, 0.143, 0.4901], ["O", "4e", 0.1171, 0.6428, 0.5866], ["O", "4e", 0.1391, 0.511, 0.2855], ["O", "4e", 0.2043, 0.522, 0.8453], ["O", "4e", 0.2253, 0.0883, 0.5977], ["O", "4e", 0.4779, 0.6066, 0.0909]], "relaxed_in": "r²SCAN", "starting_structure": "a measured one from the Crystallography Open Database"}, "values": {"host_band_gap_eV": 4.72, "stable_charges": [1, -1], "transition_levels": [{"charges": "+1/-1", "above_valence_band_eV": 1.6, "below_conduction_band_eV": 3.12}]}, "ground_state": {"method": "r²SCAN", "program": "our DFT code", "energy_above_hull_meV_per_atom": 0, "magnetic_order": "none"}, "notes_on_the_results": {"notes": ["As the Fermi level rises through the gap, the defect's charge goes from +1 to −1. (+1/−1) lies 1.60 eV above the valence-band top and 3.12 eV below the conduction-band bottom. It takes more than one electron at once (negative U), and there the charge 0 lies 0.17 eV higher.", "Counting from the valence-band top, the study from r²SCAN's energies, in the same gap, has (+1/0) unsettled at 1.42 eV; (0/−1) at 1.71 eV. That study's energy at a charge of 0 isn't plain r²SCAN's, whose self-interaction tends to spread a carrier. The trapped hole's energy is taken from its orbital, as calculated in the same structure without that carrier.", "At a charge of −1, it has 4 O at 1.98 to 2.28 Å, where Te had 4 O at 1.87 to 2.18 Å. At a charge of +1, it has 5 O at 1.88 to 2.08 Å, where Te had 4 O at 1.87 to 2.18 Å, and lies 0.4 Å off the site, and one O atom has moved 0.9 Å towards the defect's site.", "With self-interaction taken out, the study in r²SCAN traps a hole 1.71 eV from the valence-band top, at a charge of 0. Methods can differ by half an eV or more on such a carrier, even on one structure.", "HSE06 often makes so wide a gap too narrow, by a few tenths of an eV or, in the widest, by over 2 eV, so levels may lie further from one edge or both than is given, and one just inside the true gap may be missed."]}, "run_times": {"this_property": ["Our DFT code, r²SCAN single point (32 atoms, 16 k-points): 23 s on 4 vCPUs (Intel Xeon 6975P-C).", "Our DFT code, HSE06 single point with band energies (32 atoms, 12 k-points, bands at 1 k-point): 3.1 min on 16 vCPUs (AMD EPYC).", "Our DFT code, r²SCAN single point with band energies (32 atoms, 45 k-points, bands at 4 k-points): 37 s on 16 vCPUs (Intel Xeon).", "Our DFT code, r²SCAN DFPT Γ-point phonons, permittivity and Born charges with their ground state (32 atoms, 16 k-points, further k-points of its own for the field's response): 2.4 min on 16 vCPUs (Intel Xeon).", "pydefect, finite-size charge corrections, 17 runs: 2 to 4 s each on 4 vCPUs, summing to 42 s.", "Its runs, timed or not, include those on the perfect crystal, and the semilocal search for the defect's structures."]}}